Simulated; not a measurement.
{"formula": "MgPd4PtAs", "space_group": "P4/mmm", "property": "plasma frequency and Fermi velocity", "method": {"name": "r²SCAN", "program": "The DFT code and BoltzTraP2 26.3.1", "known_error": "In our tests on 28 metals, its plasma frequencies missed the measured ones by 13% in the median and were mostly too high, most of all in the magnets Fe and FeSn, at 1.7 and 2.6 times the measured."}, "notes": ["BoltzTraP2 interpolated the bands from 450 irreducible k-points. The sums over the Fermi surface are at 300 K, without spin–orbit coupling. The plasma frequency is Drude's, unscreened. All electrons are taken to have one mean free path λ, which isn't calculated. Correlations that make electrons heavier are left out."], "structure": {"cell": {"a": 3.966, "c": 7.008}, "sites": [["Mg", "1a", 0, 0, 0], ["Pd", "4i", 0, 0.5, 0.2847], ["Pt", "1c", 0.5, 0.5, 0], ["As", "1d", 0.5, 0.5, 0.5]], "relaxed_in": "r²SCAN", "starting_structure": "a calculated one from the Open Quantum Materials Database"}, "values": {"plasma_frequency_eV": 4.36, "rms_fermi_velocity_1e5_m_per_s": 6.79, "resistivity_times_mean_free_path_1e-16_ohm_m2": 18.2, "lowest_plasma_frequency_eV": 3.98, "highest_plasma_frequency_eV": 5.03, "resistivity_times_mean_free_path_along_best_axis_1e-16_ohm_m2": 13.6, "resistivity_times_mean_free_path_along_worst_axis_1e-16_ohm_m2": 21.9}, "ground_state": {"method": "r²SCAN", "program": "dft", "energy_above_hull_meV_per_atom": 0, "magnetic_order": "none"}, "notes_on_the_results": {"notes": ["The plasma frequency is 3.98 eV in the ab plane and 5.03 along c, with a root mean square of 4.36. On their own k-mesh, these sums have 0.25 states per eV and atom at the Fermi level.", "The resistivity times λ is 21.9 × 10⁻¹⁶ Ω m² in the ab plane and 13.6 along c, with a harmonic mean of 18.2."]}, "run_times": {"this_property": ["r²SCAN single point with band energies, 2 runs (7 atoms, 384 k-points): 13 s (bands at 75 k-points) and 16 s (bands at 192 k-points) on 4 vCPUs.", "r²SCAN single point with band energies, 3 runs (7 atoms, 384 k-points): from 9 s (bands at 450 k-points) to 13 s (bands at 320 k-points) on 16 vCPUs (AMD EPYC), summing to 34 s.", "BoltzTraP2, band interpolation and Boltzmann transport, 3 runs (7 atoms, 6 bands): from 10 s (450 irreducible k-points) to 13 s (192 irreducible k-points) on 4 vCPUs (AMD EPYC), summing to 34 s.", "Together these used 13 vCPU-minutes."]}}